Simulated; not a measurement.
{"formula": "Hf2Pt9Cu", "space_group": "P4/mmm", "property": "Bader charges", "method": {"name": "r²SCAN, with Bader's analysis of the density", "program": "our DFT code", "known_error": "In our tests on over 100 crystals, our DFT code's and VASP's mean charges of an element differed by 0.01 e in the median, and by about 0.3 e at most, in perchlorates, where our DFT code's match a calculation with all the electrons."}, "notes": ["Sites are numbered by element in the order of the structure's list, and are given only where an element's atoms differ by 0.05 e or more.", "A Bader charge is not an oxidation state: in a salt it's usually smaller, and in an alloy it also counts how the atoms share the space.", "Our own script averages the atoms' charges, and gives any maximum of the density on a bond between two like atoms of a non-metal or metalloid to those atoms.", "Electrons between the atoms, as in an electride, count as an atom's unless the density has a maximum there.", "The values leave out spin–orbit coupling."], "structure": {"cell": {"a": 3.973, "c": 11.812}, "sites": [["Hf", "2g", 0, 0, 0.3249], ["Pt", "1c", 0.5, 0.5, 0], ["Pt", "2e", 0, 0.5, 0.5], ["Pt", "2h", 0.5, 0.5, 0.331], ["Pt", "4i", 0, 0.5, 0.1612], ["Cu", "1a", 0, 0, 0]], "relaxed_in": "r²SCAN", "starting_structure": "a calculated one from the Alexandria database"}, "values": {"mean_charges_e": {"Hf": 2.0, "Pt": -0.49, "Cu": 0.45}, "charges_of_unlike_sites_e": {"Pt1": -0.2, "Pt2": -0.62, "Pt3": -0.64, "Pt4": -0.44}, "mean_basin_volumes_Å3": {"Hf": 11.2, "Pt": 17.1, "Cu": 10.4}}, "ground_state": {"method": "r²SCAN", "program": "our DFT code", "energy_above_hull_meV_per_atom": 3, "magnetic_order": "none"}, "run_times": {"this_property": ["Our DFT code, r²SCAN single point with Bader charges (12 atoms, 486 k-points): 56 s on 4 vCPUs (Intel Xeon)."]}}